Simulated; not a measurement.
{"formula": "NaHoSe2", "space_group": "R-3m", "property": "surface energy and band edges", "of": {"face": "(1 0 -1 4)", "termination": "NaHoSe2, with NaHoSe2 at 2.92 Å beneath it as cut"}, "method": {"name": "r²SCAN+rVV10 on a slab, with HSE06 for the band edges that are marked so", "program": "our DFT code", "known_error": "In our tests on ten faces, ionisation energies were on average 0.4 eV off in HSE06 and 0.8 in r²SCAN, and up to 1.1 and 1.7 too low (MgO), and seven faces' affinities 0.3 and 0.4 eV off on average, and up to 0.9 and 1.2; the surface energy is untested."}, "notes": ["The cut breaks 5.9 Ho–Se (2.84 Å) and 5.9 Na–Se (2.99 Å) bonds per nm², for the two new faces together.", "The band edges leave out the 4f levels of Ho, which may really lie in the gap and set the ionisation energy or the affinity.", "The slab is bare and stoichiometric. A learned potential (PET-OMat) chose its cut and starting positions, from which r²SCAN+rVV10 relaxed it, with its middle held. A reconstruction may have been missed.", "The remaining notes are on the crystal's structure and ground state.", "Ho is calculated as trivalent, with its 4f electrons held in the core, so their moment and levels are left out. Its PAW file is pslibrary's, regenerated with an added f projector that was set by agreement with VASP.", "The gap in r²SCAN+rVV10 is usually too narrow, but the 4f levels that are left out, above all Pr's and Tb's, can really lie inside a wide gap, and make the real one narrower still."], "values": {"surface_energy_J_per_m2": 0.57, "ionisation_energy_eV": 5.27, "electron_affinity_eV": 3.07, "ionisation_energy_hse06_eV": 5.49, "electron_affinity_hse06_eV": 2.86, "gap_at_face_eV": 2.2, "tensile_surface_stress_averaged_over_directions_N_per_m": 0.6, "outer_atoms_move_out_from_slab_middle_A": {"Se": 0.05, "Na": 0.02, "Ho": -0.2}}, "structure": {"cell": {"a": 4.085, "c": 20.578}, "sites": [["Na", "3a", 0, 0, 0], ["Ho", "3b", 0, 0, 0.5], ["Se", "6c", 0, 0, 0.2439]], "relaxed_in": "r²SCAN+rVV10", "starting_structure": "a calculated one from the Materials Project", "slab": {"atoms": 28, "thickness_A": 20.4, "surface_cell": {"a": 4.08, "b": 8.32, "gamma": 90.0}}}, "ground_state": {"method": "r²SCAN+rVV10", "program": "our DFT code", "energy_above_hull_meV_per_atom": 0, "magnetic_order_without_4f_moments": "none"}, "run_times": {"this_property": ["The learned potential PET-OMat, first guess at the structure, which DFT may not use (4 atoms): 10 s on 4 vCPUs (AMD EPYC).", "The learned potential PET-OMat, screening and relaxations of candidate slabs, 3 runs (at most 128 atoms): from 24 s (1 face) to 2.9 min (13 faces) on 16 vCPUs (AMD EPYC), summing to 4.1 min.", "Our DFT code, r²SCAN+rVV10 relaxation in a fixed cell, 6 runs (cell with vacuum): from 13 s (24 atoms, 12 k-points, 2 steps) to 43 s (56 atoms, 6 k-points, 4 steps) on 16 vCPUs (AMD EPYC), summing to 2.3 min.", "Our DFT code, r²SCAN+rVV10 single point, 7 runs: from 10 s (4 atoms, 135 k-points) to 29 s (20 atoms, 15 k-points, cell with vacuum) on 4 vCPUs (AMD EPYC), summing to 2.1 min.", "Our DFT code, r²SCAN+rVV10 single point, 5 runs (cell with vacuum): from 12 s (28 atoms, 15 k-points) to 38 s (56 atoms, 9 k-points) on 16 vCPUs (AMD EPYC), summing to 1.7 min.", "Our DFT code, r²SCAN+rVV10 single point with band energies, 3 runs (cell with vacuum): from 26 s (28 atoms, 15 k-points, bands at 26 k-points) to 58 s (56 atoms, 9 k-points, bands at 20 k-points) on 16 vCPUs (AMD EPYC), summing to 1.8 min.", "Our DFT code, r²SCAN+rVV10 single point with band energies, 2 runs (4 atoms, bands at 1 k-point): 5 s (108 k-points) and 6 s (64 k-points) on 4 vCPUs (AMD EPYC).", "Our DFT code, HSE06 single point, 4 runs: from 9 s (4 atoms, 108 k-points) to 77 min (40 atoms, 4 k-points, cell with vacuum) on 16 vCPUs (AMD EPYC), summing to 83 min.", "Together these used 25 vCPU-hours.", "These runs were for 3 cuts of its faces together."]}}